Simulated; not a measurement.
{"formula": "Rb2ReI2Cl4", "space_group": "C2/m", "property": "refractive index and optical absorption", "method": {"name": "r²SCAN+rVV10 by independent particles, moved to HSE06's gap, without excitons, local fields, phonons or spin–orbit coupling", "program": "dft", "known_error": "We have no test on magnets, and in our tests on 54 other crystals with direct gaps over 1.2 eV, it missed the refractive index measured below the gap by 3% on average."}, "notes": ["In a magnet one shift for all transitions is crude, and those within an ion's own shell, which colour many such crystals, are missing. If p, d or f levels of Re and I form a band edge, spin–orbit coupling mixes them, which can brighten a weak or forbidden transition, though not one that parity forbids.", "Spin–orbit coupling, which is left out, may change the gap and this spectrum.", "The onsets share the error of HSE06's gap. In our one test on a magnet of a 4d or 5d metal HSE06's gap was about 2 eV wider than the measured one, and in 44 magnetic insulators of 3d metals it missed by 0.7 eV on average.", "The remaining notes are on the crystal's structure and ground state.", "Without a U, the gap in r²SCAN+rVV10 of a compound with moments on an open d shell can be several times too narrow.", "With spin–orbit coupling a gap in r²SCAN+rVV10 is usually too narrow, so it needn't be nearer the real one than the gap without.", "The magnetic orders were compared without spin–orbit coupling, which is strong on Re, and can change which is lowest.", "r²SCAN+rVV10 can choose the wrong magnetic order, or give one to a crystal that really has none."], "values": {"refractive_index_at_long_wavelengths": 1.97, "electronic_permittivity": 3.89, "refractive_index_at_589_nm": 2.08, "refractive_index_at_589_nm_by_polarisation": {"at 9° from c": 1.99, "along b": 1.99, "nearly perpendicular to the bc plane": 2.24}, "birefringence_at_long_wavelengths": 0.182, "birefringence_at_589_nm": 0.252, "abbe_number": 8.9, "onset_of_direct_absorption_at_1_per_μm_eV": 2.94, "onset_above_band_gap_eV": 0.11, "onset_of_direct_absorption_at_10_per_μm_eV": 2.98, "direct_absorption_at_589_nm_per_μm": 0, "efficiency_of_an_ideal_solar_cell_0.5_μm_thick_by_direct_absorption_percent": 4.4}, "structure": {"cell": {"a": 12.597, "b": 7.423, "c": 7.539, "beta": 125.71}, "sites": [["Rb", "4i", 0.2526, 0, 0.778], ["Re", "2a", 0, 0, 0], ["I", "4i", 0.2653, 0, 0.303], ["Cl", "8j", 0.0195, 0.2253, 0.7986]], "relaxed_in": "r²SCAN+rVV10", "starting_structure": "a calculated one, made by putting other elements into a structure from the Materials Project or the Crystallography Open Database and relaxing it with the learned potential PET-OMat"}, "ground_state": {"method": "r²SCAN+rVV10", "program": "dft", "energy_above_hull_meV_per_atom": 22, "magnetic_order": "antiferromagnetic"}, "notes_on_the_results": {"notes": ["Every transition is moved up by 0.94 eV, which makes the least direct gap 2.89 eV, as in HSE06. The band gap in HSE06 is 2.83 eV, and without phonons nothing is absorbed between the two.", "The transition across r²SCAN+rVV10's least direct gap is weak: its Kane energy 2|p|²/m is 0.03 eV, as a mean over polarisations. That is summed over the 2 transitions within about 0.03 eV of the lowest. The first transition at that point whose mean Kane energy is 1 eV or more lies 1.99 eV higher. But absorption is strong just above that gap, so the transition across the least direct gap doesn't describe the edge.", "The polarisations' onsets lie close together: their spread, from where one reaches 1 per μm to where all do, is 0.03 eV.", "Up to 10 eV, the mean ε₂, smoothed by 0.1 eV, has 5 peaks, of which the lowest in energy and the most prominent are 2.3 at 3.0 eV, 2.9 at 3.7 eV, 5.2 at 5.1 eV and 4.2 at 8.5 eV.", "Sunlight (AM1.5G) offers 2.9 mA/cm² above the band gap of 2.83 eV, of which a film 500 nm thick on a mirror, with no reflection at its front, absorbs 1.9 by direct transitions. With only the radiative loss of a perfect absorber with that gap, a film's efficiency would be 4.4%."]}, "run_times": {"this_property": ["HSE06 single point with band energies (18 atoms, 18 k-points, bands at 8 k-points, spin-polarised): 27 s on 32 vCPUs (AMD EPYC).", "r²SCAN+rVV10 single point with independent-particle optics (18 atoms, 64 k-points, 204 bands, k·p interpolation between the k-points, spin-polarised): 68 s on 16 vCPUs (AMD EPYC).", "r²SCAN+rVV10 single point with independent-particle optics (18 atoms, 64 k-points, 1 k-point for the optics, 45 empty bands, spin-polarised): 32 s on 16 vCPUs (AMD EPYC).", "Together these used 41 vCPU-minutes."]}}